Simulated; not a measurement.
{"formula": "SnGeVO6", "space_group": "P4_2nm", "property": "shifts of the vibrations at Γ with pressure", "method": {"name": "harmonic modes at Γ, from force constants by displacements in r²SCAN+U, in cells with 2% less and more volume, with the shape and atoms relaxed, in the same magnetic order", "program": "The DFT code, with our own scripts for the modes and their slopes", "known_error": "We haven't tested a magnet's slopes against measurement, but in 14 insulators without moments, half of 62 measured slopes, all under 10 cm⁻¹ per GPa, were met within 0.4."}, "notes": ["A Grüneisen parameter is −d ln ν/d ln V, and a slope is that times the frequency over the bulk modulus, both at zero pressure and 0 K.", "In our tests, two codes' Grüneisen parameters differed by up to 0.15 for lines above 170 cm⁻¹, and mostly by up to 0.4 for those from 90 to 150, and none under 90 was compared. For a line near 90 cm⁻¹ that pressure softens fast, they were −5.9 and −4.4.", "Polar modes are taken at their transverse frequencies.", "The values leave out spin–orbit coupling.", "The remaining notes are on the crystal's structure and ground state.", "r²SCAN+U can choose the wrong magnetic order, or give one to a crystal that really has none.", "A U can give moments to a compound with one d electron that really has none, as it does the metal SrVO₃, and VO₂, whose ions really pair."], "values": {"highest_mode_slope_cm-1_per_GPa": 5.4, "highest_mode_gruneisen_parameter": 1.59, "least_gruneisen_parameter_of_modes_from_50_cm-1": -4.3, "modes": [{"frequency_cm-1": 122, "symmetry": "E", "allowed_in": "Raman and infrared", "gruneisen_parameter": 0.4, "slope_cm-1_per_GPa": 0.2, "kinetic_energy_and_motion": "Sn 79%"}, {"frequency_cm-1": 147, "symmetry": "E", "allowed_in": "Raman and infrared", "gruneisen_parameter": 2.7, "slope_cm-1_per_GPa": 1.7, "kinetic_energy_and_motion": "Ge 54%, V 37%"}, {"frequency_cm-1": 150, "symmetry": "B1", "allowed_in": "Raman", "gruneisen_parameter": -4.3, "slope_cm-1_per_GPa": -2.7, "kinetic_energy_and_motion": "O 100%"}, {"frequency_cm-1": 166, "symmetry": "B2", "allowed_in": "Raman", "gruneisen_parameter": 0.7, "slope_cm-1_per_GPa": 0.5, "kinetic_energy_and_motion": "Sn 55%, Ge 25%"}, {"frequency_cm-1": 222, "symmetry": "E", "allowed_in": "Raman and infrared", "gruneisen_parameter": 1.32, "slope_cm-1_per_GPa": 1.2, "kinetic_energy_and_motion": "O 65%, Sn 30%"}, {"frequency_cm-1": 234, "symmetry": "A2", "allowed_in": "neither Raman nor infrared", "gruneisen_parameter": -0.97, "slope_cm-1_per_GPa": -0.9, "kinetic_energy_and_motion": "O 100%"}, {"frequency_cm-1": 244, "symmetry": "E", "allowed_in": "Raman and infrared", "gruneisen_parameter": 3.05, "slope_cm-1_per_GPa": 3.1, "kinetic_energy_and_motion": "Ge 29%, O 27%, Sn 24%"}, {"frequency_cm-1": 272, "symmetry": "B2", "allowed_in": "Raman", "gruneisen_parameter": 1.26, "slope_cm-1_per_GPa": 1.4, "kinetic_energy_and_motion": "Ge 44%, Sn 33%, O 18%"}, {"frequency_cm-1": 272, "symmetry": "A2", "allowed_in": "neither Raman nor infrared", "gruneisen_parameter": -0.29, "slope_cm-1_per_GPa": -0.3, "kinetic_energy_and_motion": "O 100%"}, {"frequency_cm-1": 301, "symmetry": "A1", "allowed_in": "Raman and infrared", "gruneisen_parameter": 0.9, "slope_cm-1_per_GPa": 1.1, "kinetic_energy_and_motion": "Sn 55%, Ge 36%"}, {"frequency_cm-1": 306, "symmetry": "E", "allowed_in": "Raman and infrared", "gruneisen_parameter": 2.23, "slope_cm-1_per_GPa": 2.9, "kinetic_energy_and_motion": "V 46%, Ge 44%"}, {"frequency_cm-1": 313, "symmetry": "E", "allowed_in": "Raman and infrared", "gruneisen_parameter": 0.5, "slope_cm-1_per_GPa": 0.7, "kinetic_energy_and_motion": "O 77%, V 16%"}, {"frequency_cm-1": 323, "symmetry": "E", "allowed_in": "Raman and infrared", "gruneisen_parameter": 0.59, "slope_cm-1_per_GPa": 0.8, "kinetic_energy_and_motion": "O 87%"}, {"frequency_cm-1": 331, "symmetry": "B2", "allowed_in": "Raman", "gruneisen_parameter": 1.16, "slope_cm-1_per_GPa": 1.6, "kinetic_energy_and_motion": "V 54%, O 30%"}, {"frequency_cm-1": 364, "symmetry": "E", "allowed_in": "Raman and infrared", "gruneisen_parameter": 1.45, "slope_cm-1_per_GPa": 2.2, "kinetic_energy_and_motion": "V 43%, Ge 28%"}, {"frequency_cm-1": 367, "symmetry": "B1", "allowed_in": "Raman", "gruneisen_parameter": 0.31, "slope_cm-1_per_GPa": 0.5, "kinetic_energy_and_motion": "O 100%"}, {"frequency_cm-1": 375, "symmetry": "A1", "allowed_in": "Raman and infrared", "gruneisen_parameter": 1.22, "slope_cm-1_per_GPa": 1.9, "kinetic_energy_and_motion": "V 51%, Ge 35%"}, {"frequency_cm-1": 417, "symmetry": "A1", "allowed_in": "Raman and infrared", "gruneisen_parameter": 2.05, "slope_cm-1_per_GPa": 3.6, "kinetic_energy_and_motion": "O 64%, V 27%; stretches V–O"}, {"frequency_cm-1": 420, "symmetry": "B1", "allowed_in": "Raman", "gruneisen_parameter": 0.67, "slope_cm-1_per_GPa": 1.2, "kinetic_energy_and_motion": "O 100%"}, {"frequency_cm-1": 448, "symmetry": "A2", "allowed_in": "neither Raman nor infrared", "gruneisen_parameter": 0.68, "slope_cm-1_per_GPa": 1.3, "kinetic_energy_and_motion": "O 100%"}, {"frequency_cm-1": 467, "symmetry": "E", "allowed_in": "Raman and infrared", "gruneisen_parameter": 2.09, "slope_cm-1_per_GPa": 4.1, "kinetic_energy_and_motion": "O 98%; stretches Ge–O and V–O"}, {"frequency_cm-1": 491, "symmetry": "E", "allowed_in": "Raman and infrared", "gruneisen_parameter": 1.7, "slope_cm-1_per_GPa": 3.5, "kinetic_energy_and_motion": "O 97%; stretches V–O"}, {"frequency_cm-1": 508, "symmetry": "E", "allowed_in": "Raman and infrared", "gruneisen_parameter": 1.32, "slope_cm-1_per_GPa": 2.8, "kinetic_energy_and_motion": "O 97%; stretches V–O"}, {"frequency_cm-1": 544, "symmetry": "B2", "allowed_in": "Raman", "gruneisen_parameter": 1.8, "slope_cm-1_per_GPa": 4.1, "kinetic_energy_and_motion": "O 97%; stretches Ge–O and V–O"}, {"frequency_cm-1": 551, "symmetry": "E", "allowed_in": "Raman and infrared", "gruneisen_parameter": 1.24, "slope_cm-1_per_GPa": 2.9, "kinetic_energy_and_motion": "O 97%"}, {"frequency_cm-1": 558, "symmetry": "A1", "allowed_in": "Raman and infrared", "gruneisen_parameter": 1.61, "slope_cm-1_per_GPa": 3.8, "kinetic_energy_and_motion": "O 97%; stretches Ge–O"}, {"frequency_cm-1": 601, "symmetry": "A1", "allowed_in": "Raman and infrared", "gruneisen_parameter": 1.43, "slope_cm-1_per_GPa": 3.6, "kinetic_energy_and_motion": "O 99%; stretches V–O"}, {"frequency_cm-1": 603, "symmetry": "B2", "allowed_in": "Raman", "gruneisen_parameter": 1.63, "slope_cm-1_per_GPa": 4.1, "kinetic_energy_and_motion": "O 93%"}, {"frequency_cm-1": 615, "symmetry": "A1", "allowed_in": "Raman and infrared", "gruneisen_parameter": 1.39, "slope_cm-1_per_GPa": 3.6, "kinetic_energy_and_motion": "O 99%"}, {"frequency_cm-1": 615, "symmetry": "E", "allowed_in": "Raman and infrared", "gruneisen_parameter": 2.29, "slope_cm-1_per_GPa": 5.9, "kinetic_energy_and_motion": "O 96%; stretches Ge–O"}, {"frequency_cm-1": 641, "symmetry": "E", "allowed_in": "Raman and infrared", "gruneisen_parameter": 1.97, "slope_cm-1_per_GPa": 5.3, "kinetic_energy_and_motion": "O 90%"}, {"frequency_cm-1": 673, "symmetry": "B2", "allowed_in": "Raman", "gruneisen_parameter": 1.09, "slope_cm-1_per_GPa": 3.1, "kinetic_energy_and_motion": "O 83%"}, {"frequency_cm-1": 684, "symmetry": "B2", "allowed_in": "Raman", "gruneisen_parameter": 1.28, "slope_cm-1_per_GPa": 3.7, "kinetic_energy_and_motion": "O 85%; stretches Ge–O and V–O"}, {"frequency_cm-1": 715, "symmetry": "B2", "allowed_in": "Raman", "gruneisen_parameter": 1.67, "slope_cm-1_per_GPa": 5.0, "kinetic_energy_and_motion": "O 87%; stretches V–O and Ge–O"}, {"frequency_cm-1": 749, "symmetry": "A1", "allowed_in": "Raman and infrared", "gruneisen_parameter": 1.76, "slope_cm-1_per_GPa": 5.5, "kinetic_energy_and_motion": "O 99%; stretches Ge–O and V–O"}, {"frequency_cm-1": 784, "symmetry": "A1", "allowed_in": "Raman and infrared", "gruneisen_parameter": 1.6, "slope_cm-1_per_GPa": 5.3, "kinetic_energy_and_motion": "O 100%"}, {"frequency_cm-1": 815, "symmetry": "B2", "allowed_in": "Raman", "gruneisen_parameter": 1.59, "slope_cm-1_per_GPa": 5.4, "kinetic_energy_and_motion": "O 100%"}], "bulk_modulus_GPa": 238, "percent_change_of_axes_for_1_percent_of_volume": {"a": 0.39, "c": 0.21}}, "structure": {"cell": {"a": 4.534, "c": 9.077}, "sites": [["Sn", "2a", 0, 0, 0], ["Ge", "2a", 0, 0, 0.3342], ["V", "2a", 0, 0, 0.6663], ["O", "4c", 0.1835, 0.1835, 0.4981], ["O", "4c", 0.2012, 0.2012, 0.178], ["O", "4c", 0.2051, 0.2051, 0.8273]], "relaxed_in": "r²SCAN+U (U = 1 eV on V)", "starting_structure": "a calculated one from the Alexandria database"}, "ground_state": {"method": "r²SCAN+U", "program": "dft", "energy_above_hull_meV_per_atom": 24, "magnetic_order": "antiferromagnetic"}, "notes_on_the_results": {"notes": ["A separate calculation of its harmonic spectrum, by frozen waves, found no imaginary mode at its own wavevectors."]}, "run_times": {"this_property": ["r²SCAN+U relaxation in a fixed cell, 5 runs (18 atoms, 192 k-points, spin-polarised): from 33 s (2 steps) to 69 s (4 steps) on 16 vCPUs (AMD EPYC), summing to 4.1 min.", "r²SCAN+U finite-difference Γ-point phonons with their ground state, 3 runs (18 atoms, 72 k-points, spin-polarised): 7.2 to 9.2 min each on 16 vCPUs (Intel Xeon), summing to 24 min.", "Together these used 7.4 vCPU-hours."]}}